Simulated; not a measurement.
{"formula": "Cs", "space_group": "Fm-3m", "property": "sound speeds, the Debye temperature, and rough estimates of the thermal conductivity", "method": {"name": "Christoffel's equation for sound, starting from the crystal as relaxed in rev-vdW-DF2", "program": "VASP 6.6.1", "run_in": "rev-vdW-DF2", "by_quantity": ["Debye temperature, longitudinal speed of sound, transverse speed of sound: rev-vdW-DF2, from the elastic constants"], "in_general": "The elastic constants, from strained cells in the ground state's own method, give the speeds and the Debye temperature. Cahill's model gives the conductivity of a glass, and Slack's formula a rough one for the crystal, with no scattering calculated and the anharmonicity guessed from Poisson's ratio. In our test on 51 measured crystals, with r²SCAN's elastic constants, Slack's was typically off by a factor of 2.6, either way. The ground state's own program gives the stresses. Our own scripts fit the elastic constants to them, and apply the published formulas."}, "values": {"longitudinal_sound_speed_of_a_polycrystal_in_km/s": 1.25, "shear_sound_speed_of_a_polycrystal_in_km/s": 0.6, "Debye_mean_of_the_sound_speeds_in_km/s": 0.65, "highest_sound_speed_in_any_direction_in_km/s": 1.42, "lowest_sound_speed_in_any_direction_in_km/s": 0.36, "acoustic_impedance_of_a_polycrystal_in_MRayl": 2.6, "Debye_temperature_from_the_elastic_constants_in_K": 41, "least_lattice_thermal_conductivity_at_300_K_by_Cahill's_model_in_W/(m_K)": 0.06, "lattice_thermal_conductivity_at_300_K_by_Slack's_formula_in_W/(m_K)": null}, "structure": {"cell": {"a": 7.549}, "sites": [["Cs", "4a", 0, 0, 0]], "relaxed_in": "rev-vdW-DF2", "starting_structure": "a calculated one from the Materials Project"}, "notes_on_the_results": {"notes": ["Sound, from the elastic constants by VASP's rev-vdW-DF2: in a polycrystal 1.25 km/s lengthwise and 0.60 in shear, from a bulk modulus of 2.2 GPa, a shear modulus of 0.7 GPa and a density of 2.05 g/cm³. Its acoustic impedance is 2.6 MRayl.", "The three waves' speeds in km/s are 1.11, 0.85 and 0.85 along a. Over all directions they range from 0.36 to 1.42.", "Debye temperature: 41 K, from a mean speed of 0.65 km/s, which is over the single crystal's directions and weights the slowest waves most.", "Cahill's model gives 0.06 W/(m K) at 300 K for the conductivity that its lattice would have as a glass, which is roughly the least that it could have.", "In rev-vdW-DF2 it is a metal, whose electrons carry and scatter heat, so Slack's estimate is left out."]}, "run_times": {"this_calculation": ["The learned potential PET-OMat, finite-difference Hessian to precondition DFT's relaxation, 2 runs (1 atom): 1 s each on 4 vCPUs (AMD EPYC).", "VASP, rev-vdW-DF2 relaxation in a fixed cell for the elastic constants, 2 runs (1 atom, 15×15×15 k-mesh, 1 step): 79 s to 2.0 min each on 16 vCPUs (AMD EPYC).", "Together these used 54 vCPU-minutes."]}}